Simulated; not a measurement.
{"formula": "Na2NiPuO6", "space_group": "P2_1/c", "property": "magnetic ground state among collinear orders", "method": {"name": "r²SCAN+U (U = 2.4 eV on Ni)", "program": "dft", "known_error": "On oxides and halides with a U in our tests, it told rightly whether a magnet has a net moment or is an antiferromagnet in 158 of 184, missed measured ordered moments by 0.3 μB on average, and gave an order to 10 of 11 that really have none."}, "notes": ["The moments are spins alone, and a site's is that within a sphere whose radius is about 0.4 of its atom's shortest bond.", "A label such as O1 counts that element's sites, in the structure's order.", "The values with spin–orbit coupling rest on a further run, with no atom moved and the spins started along c. All the others leave it out. A small change in an actinide's spin doesn't show that the coupling matters little.", "A partly filled 5f shell has several states in r²SCAN, and a calculation can end in one that is up to 0.1 eV per atom above the lowest, with another gap and another ranking of the magnetic orders.", "The moments on plutonium are the spins alone, without the orbital moment, which opposes the spin and is usually as large or larger. The real moments on plutonium, and their order, may be quite different, or they may vanish.", "r²SCAN puts the filled 5f levels of plutonium too high and the empty ones too low, so the real gap may be much wider than r²SCAN's, as it was by 1.5 to 2 eV in our tests of three dioxides."], "caution": "Some of these results are doubtful; see the notes after them.", "values": {"magnetic_order": "ferromagnetic", "kind_of_order_is_decided_in_this_method": false, "net_moment_μB_per_formula_unit": 2.0, "magnetisation_T": 0.2, "site_moments_μB": {"Ni": 1.05, "Pu": 1.23, "O1": -0.13, "O2": -0.06, "O3": -0.12}, "with_spin_orbit": {"sizes_of_spin_moments_μB": {"Ni": 1.08, "Pu": 1.13}, "net_spin_moment_μB_per_formula_unit": 1.98}, "without_it_on_the_same_k_points": {"sizes_of_spin_moments_μB": {"Ni": 1.05, "Pu": 1.23}, "net_spin_moment_μB_per_formula_unit": 2.0}, "list_of_orders": [{"order": "parallel spins", "energy_meV_per_magnetic_atom": 0}, {"order": "spins opposed in half of the Ni–Pu pairs at 3.82 Å, none at 3.87 Å and half of the Ni–Ni pairs at 5.44 Å", "energy_meV_per_magnetic_atom": 1.0}, {"order": "spins opposed in all of the Ni–Pu pairs at 3.82 Å, none at 3.87 Å and all of the Ni–Ni pairs at 5.44 Å", "energy_meV_per_magnetic_atom": 3.2}, {"order": "Ni opposed to Pu (spins opposed in all of the Ni–Pu pairs at 3.82 Å, all at 3.87 Å and none of the Ni–Ni pairs at 5.44 Å) (1.0 μB on Pu)", "energy_meV_per_magnetic_atom": 38}]}, "structure": {"cell": {"a": 5.492, "b": 5.464, "c": 9.415, "beta": 125.82}, "sites": [["Na", "4e", 0.2422, 0.0325, 0.7458], ["Ni", "2a", 0, 0, 0], ["Pu", "2d", 0.5, 0, 0.5], ["O", "4e", 0.1609, 0.2212, 0.4591], ["O", "4e", 0.2571, 0.722, 0.4568], ["O", "4e", 0.3195, 0.0232, 0.2412]], "relaxed_in": "r²SCAN+U (U = 2.4 eV on Ni)", "starting_structure": "a calculated one from the Alexandria database"}, "ground_state": {"method": "r²SCAN+U", "program": "dft", "energy_above_hull_meV_per_atom": 77}, "notes_on_the_results": {"notes": ["By their coarse meshes of k-points, the list's energies can be several meV off.", "The magnetic order is undecided, since the lowest states are too close to rank with confidence. One of them has opposed spins and no net moment, and the values are for another. The pairs that O bridges at over 140° are Ni–O–Pu at 3.82 Å (154°) and 3.87 Å (154 to 155°).", "This is the lowest state found from 21 collinear starts. The list's distances and energies, per Ni or Pu atom, are from rougher runs with fewer k-points, on the structure relaxed from parallel spins. With the two compared states relaxed and with the full k-points, the best other state lies 0.8 meV per Ni or Pu atom higher. The gap depends on the order: in r²SCAN+U and on the same k-points, another state, with opposed spins and no net moment, has a gap that is 0.18 eV wider. The list leaves out further states, from +4.2 up.", "The electrons with a U may settle in several states, and this is the lowest that a search found in this cell."]}}